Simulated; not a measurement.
{"formula": "Ba5Sn2Te2", "space_group": "Cmce", "property": "Mössbauer parameters", "of": {"nucleus": "119Sn"}, "method": {"name": "r²SCAN+rVV10", "program": "dft", "known_error": "In our tests its isomer shifts missed 27 measured ones by 0.12 mm/s on average, and its splittings were typically a quarter off, and too large for tin(II)."}, "notes": ["The parameters are for atoms at rest. Velocities are for the γ ray of 23.87 keV. The splitting has the sign of eQVzz, for the excited level's tabulated quadrupole moment Q of −132 mb (Stone, IAEA, INDC(NDS)-0833, 2021).", "The isomer shift is against CaSnO₃ or SnO₂, from the density at the nucleus by a straight line that is fitted to the measured shifts of 27 sites. How well it ranks similar crystals hasn't been tested.", "Spin–orbit coupling is left out, which can move the gradients at and beside Sn and Te. In our tests it moved some heavy elements' by next to nothing, and Bi's in Bi₂Se₃ by over half.", "The remaining notes are on the crystal's structure and ground state.", "Without spin–orbit coupling, a narrow gap in r²SCAN+rVV10 of a compound of Sb, Te, Hg or Tl can be too wide as well as too narrow."], "values": {"sites": {"Sn": {"isomer_shift_mm_per_s": 1.91, "quadrupole_splitting_mm_per_s": -1.74, "Vzz_1e21_V_per_m2": 20.9, "asymmetry": 0.13, "Vzz_axis": "towards a neighbouring Sn"}}}, "structure": {"cell": {"a": 17.668, "b": 9.13, "c": 9.142}, "sites": [["Ba", "4a", 0, 0, 0], ["Ba", "16g", 0.1373, 0.1723, 0.331], ["Sn", "8f", 0, 0.1161, 0.6157], ["Te", "8d", 0.203, 0, 0]], "relaxed_in": "r²SCAN+rVV10", "starting_structure": "a guess, made by putting other elements into another crystal's structure, and relaxing or resizing it with learned potentials"}, "ground_state": {"method": "r²SCAN+rVV10", "program": "dft", "energy_above_hull_meV_per_atom": 0, "magnetic_order": "none"}, "notes_on_the_results": {"notes": ["By Löwdin's projections, Sn's valence shell holds 1.37 s and 3.15 p electrons, of which the p orbital along the axis of Vzz holds 0.83 electrons, and the two across it 1.16 each on average. These counts move charge from anions to cations, so they compare only between sites with like neighbours, and to about 0.03 electron. In our tests such counts followed large changes of a gradient, but not always those of about 10%. In a few test crystals an s electron was worth about +3.6 mm/s of shift, and a p electron −0.4."]}, "run_times": {"this_property": ["r²SCAN+rVV10 single point with electric field gradients (18 atoms, 72 k-points): 20 s on 16 vCPUs (AMD EPYC).", "r²SCAN+rVV10 single point (18 atoms, 72 k-points): 27 s on 16 vCPUs (AMD EPYC).", "Together these used 13 vCPU-minutes."]}}